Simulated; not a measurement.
{"formula": "AcSI", "space_group": "R-3m", "property": "spin–orbit splittings at the band edges", "method": {"name": "r²SCAN with spin–orbit coupling", "program": "dft", "known_error": "In our tests on 11 semiconductors with no atom heavier than tellurium, r²SCAN's split-off energies were typically 5% under the measured ones (in Carrier and Wei, arXiv:cond-mat/0403409), while its gaps are usually too narrow, and its spin splittings have had only one test against measurement (Sakano et al., arXiv:1205.3005)."}, "notes": ["The bands, and so the gap, were made self-consistent with spin–orbit coupling, with no atom moved.", "The crystal has an inversion, which with time reversal keeps every level twofold, so no band's spins are split.", "Coordinates of k are in the reciprocal axes of the conventional cell.", "The remaining notes are on the crystal's structure and ground state.", "The gap in r²SCAN+rVV10 is typically 20 to 30% too narrow, by our tests."], "structure": {"cell": {"a": 4.888, "c": 33.155}, "sites": [["Ac", "6c", 0, 0, 0.1098], ["S", "6c", 0, 0, 0.1995], ["I", "6c", 0, 0, 0.3821]], "relaxed_in": "r²SCAN+rVV10", "starting_structure": "a guess, made by putting other elements into another crystal's structure, and relaxing or resizing it with learned potentials"}, "values": {"r²SCAN_gap_without_the_coupling_eV": 3.41, "r²SCAN_gap_with_the_coupling_eV": 3.32, "valence_top_at": "Γ", "conduction_bottom_at": "near k = (0.32, 0.32, 0)", "valence_spin_splitting_meV": 0, "valence_spin_splitting_coefficient_α_eV_Å": 0, "conduction_spin_splitting_meV": 0, "conduction_spin_splitting_coefficient_α_eV_Å": 0}, "ground_state": {"method": "r²SCAN+rVV10", "program": "dft", "energy_above_hull_meV_per_atom": 20, "magnetic_order": "none"}, "notes_on_the_results": {"notes": ["Without the coupling, neither edge is a threefold level that lies clear of the other bands, so no split-off energy is given.", "The remaining notes are on the crystal's structure and ground state.", "The crystal lies 20 meV per atom above another structure of this formula, one built by analogy with a form of LaSI, in space group Pbca."]}, "run_times": {"this_property": ["r²SCAN single point, 2 runs (6 atoms): 8 s (49 k-points) and 12 s (242 k-points) on 4 vCPUs (Intel Xeon).", "r²SCAN single point with band energies, 2 runs (6 atoms, 49 k-points): 12 s (bands at 15 k-points) and 42 s (bands at 57 k-points) on 4 vCPUs (Intel Xeon).", "r²SCAN+SOC single point with band energies (6 atoms, 49 k-points, with a search for the band edges over many further k-points): 79 s on 16 vCPUs (AMD EPYC).", "Together these used 26 vCPU-minutes."]}}